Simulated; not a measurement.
{"formula": "Zr3Ni3As4", "space_group": "I-43d", "property": "band gap", "method": {"name": "HSE06, without phonons or spin–orbit coupling, but for the values that name the coupling", "program": "dft", "known_error": "In our tests on eight compounds of Cr, Fe, Co or Ni without moments, HSE06's gap was always wider than the measured one, by 0.5 to 2.3 eV, about as much as it lay above plain r²SCAN's."}, "notes": ["HSE06's band edges were sought on its k-mesh, at points where the ground state's bands lie at or near their edges, and where its own levels pointed to a narrower gap. So a place that symmetry doesn't fix is usually taken from those bands, and is only rough.", "Coordinates of k are in the reciprocal axes of the conventional cell."], "values": {"band_gap_eV": 1.1, "gap_type": "indirect", "valence_top_at": "near k = (0.25, 0.25, 0)", "conduction_bottom_at": "Γ", "least_direct_gap_eV": 1.26, "least_direct_gap_at": "near k = (0.24, 0.05, 0)", "band_gap_with_spin_orbit_eV": 1.08}, "structure": {"cell": {"a": 8.632}, "sites": [["Zr", "12a", 0.375, 0, 0.25], ["Ni", "12b", 0.875, 0, 0.25], ["As", "16c", 0.0799, 0.0799, 0.0799]], "relaxed_in": "r²SCAN", "starting_structure": "a calculated one from the Open Quantum Materials Database"}, "ground_state": {"method": "r²SCAN", "program": "dft", "energy_above_hull_meV_per_atom": 14, "band_gap_eV": 0.9, "magnetic_order": "none"}, "notes_on_the_results": {"notes": ["At their nearest, the two edges' k-points lie 0.26 Å⁻¹ apart.", "The gap with spin–orbit coupling is HSE06's, less the 0.02 eV that the coupling takes from the gap in r²SCAN on this structure."]}, "run_times": {"this_property": ["HSE06 single point with band energies (20 atoms, 4×4×4 k-mesh, bands at 2 k-points): 60 s on 16 vCPUs (AMD EPYC).", "r²SCAN+SOC single point with band energies (20 atoms, 4×4×4 k-mesh, with a search for the band edges over many further k-points): 62 s on 16 vCPUs (AMD EPYC).", "Together these used 33 vCPU-minutes.", "Of these, the runs added for a study of the band edges with spin–orbit coupling (methods run: r²SCAN+SOC) used 17 vCPU-minutes.", "A calculation may also rest on runs that weren't added for it."]}}